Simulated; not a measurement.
{"formula": "NaV2O5", "space_group": "Pmmn", "property": "infrared spectrum", "method": {"name": "r²SCAN+U (U = 1 eV on V), from the harmonic vibrations at Γ and the Born charges, with those charges from Berry phases, and with the electronic permittivity in HSE06", "program": "dft", "known_error": "In our tests of r²SCAN on 200 measured infrared and Raman lines of 41 crystals, half of the frequencies were within 1.6% and nine in ten within 7%, soft ones worst, but no intensity was compared with a measurement; none of those tests was on a magnet."}, "notes": ["In our tests HSE06's electronic permittivity was 5% below the measured one in MnO, and 7 to 25% below PBEsol+U's in four oxides.", "By symmetry, the optical modes are 8Ag + 3B1g + 5B2g + 8B3g, seen in Raman spectra alone; 7B1u + 7B2u + 4B3u, seen in infrared spectra alone; and 3Au, seen in neither.", "Only a few kinds of bond are examined in naming a mode's motion, so it may also stretch others.", "The magnetic order has less symmetry than the atoms, and the modes are averaged over its domains, so any splitting that it causes is left out.", "The lines are at their harmonic, transverse frequencies, and a negative one is imaginary. Stability away from Γ wasn't calculated. Intensities are areas, averaged over directions and for a mole of the formula as it's written. A relative one has the largest as 100, and is null where symmetry forbids the line. Brackets give the direction of the field that is absorbed. Only the main shares of the kinetic energy are given.", "The remaining notes are on the crystal's structure and ground state.", "r²SCAN+U can choose the wrong magnetic order, or give one to a crystal that really has none.", "A U can give moments to a compound with one d electron that really has none, as it does the metal SrVO₃, and VO₂, whose ions really pair."], "caution": "Some of these results are doubtful; see the notes after them.", "structure": {"origin_choice": 2, "cell": {"a": 3.591, "b": 11.263, "c": 4.814}, "sites": [["Na", "2a", 0.25, 0.25, 0.1385], ["V", "4e", 0.25, 0.5989, 0.3915], ["O", "2b", 0.25, 0.75, 0.519], ["O", "4e", 0.25, 0.0721, 0.4863], ["O", "4e", 0.25, 0.6162, 0.0596]], "relaxed_in": "r²SCAN+U (U = 1 eV on V)", "starting_structure": "a measured one from the Crystallography Open Database"}, "values": {"infrared_active_lines": 18, "strongest_line_cm-1": null, "as_calculated_for_the_unstable_structure": {"strongest_line_cm-1": null, "its_intensity_km_per_mol": null, "total_intensity_km_per_mol": 11341, "highest_polar_longitudinal_frequency_cm-1": 1065, "lines": [{"frequency_cm-1": -213, "symmetry": "B2u (∥ b)", "relative_intensity": 100, "raman_active": false, "kinetic_energy": "O 78%", "motion": "stretches V–O"}, {"frequency_cm-1": -87, "symmetry": "B3g", "relative_intensity": null, "raman_active": true, "kinetic_energy": "O 42%, Na 36%, V 22%"}, {"frequency_cm-1": 92, "symmetry": "Ag", "relative_intensity": null, "raman_active": true, "kinetic_energy": "V 39%, O 39%, Na 22%"}, {"frequency_cm-1": 94, "symmetry": "B2u (∥ b)", "relative_intensity": 0, "raman_active": false, "kinetic_energy": "O 52%, V 48%"}, {"frequency_cm-1": 96, "symmetry": "Au", "relative_intensity": null, "raman_active": false, "kinetic_energy": "V 58%, O 42%"}, {"frequency_cm-1": 140, "symmetry": "B2g", "relative_intensity": null, "raman_active": true, "kinetic_energy": "Na 65%, O 21%"}, {"frequency_cm-1": 146, "symmetry": "B3g", "relative_intensity": null, "raman_active": true, "kinetic_energy": "O 56%, Na 22%, V 22%"}, {"frequency_cm-1": 160, "symmetry": "B2u (∥ b)", "relative_intensity": 15, "raman_active": false, "kinetic_energy": "Na 79%"}, {"frequency_cm-1": 171, "symmetry": "B3u (∥ a)", "relative_intensity": 0, "raman_active": false, "kinetic_energy": "Na 88%"}, {"frequency_cm-1": 172, "symmetry": "B1u (∥ c)", "relative_intensity": 1, "raman_active": false, "kinetic_energy": "Na 58%, O 29%"}, {"frequency_cm-1": 177, "symmetry": "B1g", "relative_intensity": null, "raman_active": true, "kinetic_energy": "O 60%, V 40%"}, {"frequency_cm-1": 182, "symmetry": "Ag", "relative_intensity": null, "raman_active": true, "kinetic_energy": "Na 76%, O 16%"}, {"frequency_cm-1": 184, "symmetry": "B3g", "relative_intensity": null, "raman_active": true, "kinetic_energy": "V 52%, Na 41%"}, {"frequency_cm-1": 190, "symmetry": "B1u (∥ c)", "relative_intensity": 1, "raman_active": false, "kinetic_energy": "O 53%, Na 30%, V 16%"}, {"frequency_cm-1": 191, "symmetry": "B2g", "relative_intensity": null, "raman_active": true, "kinetic_energy": "O 44%, Na 34%, V 22%"}, {"frequency_cm-1": 225, "symmetry": "B3u (∥ a)", "relative_intensity": 0, "raman_active": false, "kinetic_energy": "O 96%"}, {"frequency_cm-1": 225, "symmetry": "B3g", "relative_intensity": null, "raman_active": true, "kinetic_energy": "O 79%, V 21%"}, {"frequency_cm-1": 244, "symmetry": "Ag", "relative_intensity": null, "raman_active": true, "kinetic_energy": "O 85%, V 15%"}, {"frequency_cm-1": 257, "symmetry": "Au", "relative_intensity": null, "raman_active": false, "kinetic_energy": "O 80%, V 20%"}, {"frequency_cm-1": 263, "symmetry": "B2u (∥ b)", "relative_intensity": 0, "raman_active": false, "kinetic_energy": "O 88%"}, {"frequency_cm-1": 267, "symmetry": "B2g", "relative_intensity": null, "raman_active": true, "kinetic_energy": "O 70%, V 29%"}, {"frequency_cm-1": 296, "symmetry": "B1g", "relative_intensity": null, "raman_active": true, "kinetic_energy": "V 54%, O 46%"}, {"frequency_cm-1": 298, "symmetry": "B1u (∥ c)", "relative_intensity": 0, "raman_active": false, "kinetic_energy": "O 72%, V 28%"}, {"frequency_cm-1": 308, "symmetry": "Ag", "relative_intensity": null, "raman_active": true, "kinetic_energy": "O 89%"}, {"frequency_cm-1": 368, "symmetry": "B1u (∥ c)", "relative_intensity": 0, "raman_active": false, "kinetic_energy": "O 96%"}, {"frequency_cm-1": 378, "symmetry": "B3g", "relative_intensity": null, "raman_active": true, "kinetic_energy": "V 54%, O 46%"}, {"frequency_cm-1": 388, "symmetry": "B3u (∥ a)", "relative_intensity": 3, "raman_active": false, "kinetic_energy": "O 86%"}, {"frequency_cm-1": 396, "symmetry": "B2g", "relative_intensity": null, "raman_active": true, "kinetic_energy": "O 71%, V 29%"}, {"frequency_cm-1": 433, "symmetry": "Ag", "relative_intensity": null, "raman_active": true, "kinetic_energy": "O 67%, V 33%"}, {"frequency_cm-1": 452, "symmetry": "B3g", "relative_intensity": null, "raman_active": true, "kinetic_energy": "O 98%", "motion": "stretches V–O"}, {"frequency_cm-1": 452, "symmetry": "B2u (∥ b)", "relative_intensity": 13, "raman_active": false, "kinetic_energy": "O 90%"}, {"frequency_cm-1": 499, "symmetry": "Ag", "relative_intensity": null, "raman_active": true, "kinetic_energy": "V 61%, O 39%"}, {"frequency_cm-1": 513, "symmetry": "B1u (∥ c)", "relative_intensity": 4, "raman_active": false, "kinetic_energy": "O 73%, V 26%"}, {"frequency_cm-1": 522, "symmetry": "B2u (∥ b)", "relative_intensity": 37, "raman_active": false, "kinetic_energy": "O 70%, V 30%"}, {"frequency_cm-1": 550, "symmetry": "Ag", "relative_intensity": null, "raman_active": true, "kinetic_energy": "O 91%"}, {"frequency_cm-1": 554, "symmetry": "B3g", "relative_intensity": null, "raman_active": true, "kinetic_energy": "O 99%"}, {"frequency_cm-1": 555, "symmetry": "Au", "relative_intensity": null, "raman_active": false, "kinetic_energy": "O 78%, V 22%", "motion": "stretches V–O"}, {"frequency_cm-1": 574, "symmetry": "B3u (∥ a)", "relative_intensity": 55, "raman_active": false, "kinetic_energy": "O 75%, V 25%", "motion": "stretches V–O"}, {"frequency_cm-1": 664, "symmetry": "B1u (∥ c)", "relative_intensity": 0, "raman_active": false, "kinetic_energy": "O 62%, V 38%"}, {"frequency_cm-1": 688, "symmetry": "B1g", "relative_intensity": null, "raman_active": true, "kinetic_energy": "O 94%", "motion": "stretches V–O"}, {"frequency_cm-1": 693, "symmetry": "B2g", "relative_intensity": null, "raman_active": true, "kinetic_energy": "O 93%", "motion": "stretches V–O"}, {"frequency_cm-1": 961, "symmetry": "B2u (∥ b)", "relative_intensity": 0, "raman_active": false, "kinetic_energy": "O 74%, V 26%", "motion": "stretches V–O"}, {"frequency_cm-1": 983, "symmetry": "B3g", "relative_intensity": null, "raman_active": true, "kinetic_energy": "O 73%, V 27%", "motion": "stretches V–O"}, {"frequency_cm-1": 984, "symmetry": "B1u (∥ c)", "relative_intensity": 23, "raman_active": false, "kinetic_energy": "O 75%, V 25%", "motion": "stretches V–O"}, {"frequency_cm-1": 1008, "symmetry": "Ag", "relative_intensity": null, "raman_active": true, "kinetic_energy": "O 74%, V 26%", "motion": "stretches V–O"}]}}, "measured": ["The measured highest Raman-active phonon that isn't an LO mode is 970 cm⁻¹, at room temperature, by Raman scattering, on a single crystal (Popova et al., arXiv:cond-mat/9807369, 1998).", "A measured frequency includes anharmonicity, which a harmonic one leaves out, and a mode that the measurement doesn't see can lie higher."], "ground_state": {"method": "r²SCAN+U", "program": "dft", "energy_above_hull_meV_per_atom": 0, "magnetic_order": "antiferromagnetic"}, "notes_on_the_results": {"notes": ["For one entry of the Born tensor of the site O1, r²SCAN+U gives 7.38 e and HSE06 gives 61.46 e. So large a difference is rare in our runs, and either calculation's Born charges may be far off, as may any figure that rests on them.", "The mode at 213i cm⁻¹ would give the strongest line if its frequency were real. No line or strength counts as a value, since the structure is unstable.", "The Born charges, as means over directions and each element's atoms, are 0.93 for Na, 2.72 for V and −1.27 for O. A line's dipole needn't follow from the mean Born charges, since their principal values run from 0.32 to 1.39 for Na, from 0.10 to 4.37 for V and from −5.01 to 7.38 for O.", "An imaginary frequency means that in r²SCAN+U the crystal would distort along that vibration. Moving the atoms along the vibration at 213i cm⁻¹ would lower the space group to Pmn2_1."]}, "run_times": {"this_property": ["r²SCAN+U finite-difference Γ-point phonons with their ground state (32 atoms, 60 k-points, spin-polarised): 12 min on 16 vCPUs (AMD EPYC).", "r²SCAN+U single point with Berry-phase polarisation, 27 runs (32 atoms, 144 k-points, spin-polarised): 27 s to 2.6 min each on 16 vCPUs, summing to 42 min.", "HSE06 single point (32 atoms, 18 k-points, spin-polarised): 38 s on 16 vCPUs (AMD EPYC).", "HSE06 DFPT permittivity and Born charges with their ground state (32 atoms, 18 k-points, further k-points of its own for the field's response, spin-polarised): 12 min on 32 vCPUs (AMD EPYC).", "Together these used 21 vCPU-hours."]}}